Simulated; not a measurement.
{"formula": "BaCO3", "space_group": "R3m", "property": "Seebeck coefficient against doping and temperature", "of": {"carriers": "electrons"}, "method": {"name": "Boltzmann equation at a constant relaxation time, on r²SCAN's bands with spin–orbit coupling", "program": "The DFT code and BoltzTraP2 26.3.1", "known_error": "In our only tests with gaps over 1 eV in r²SCAN, on three oxides and TiCoSb, whose gaps reach 2.2 eV, it fell short of all 14 measured coefficients, typically by a third."}, "notes": ["BoltzTraP2 interpolated the bands from 117 k-points that symmetry leaves distinct, and misses further points near the edges by about 1 meV.", "Each mass is that of one parabolic band with as many electrons and the same conductivity or Seebeck coefficient.", "The values without an axis are for grains of all orientations side by side.", "While one sign of carrier conducts, the coefficient depends on how the relaxation time changes with energy, and not on its length. The second set of values has scattering in proportion to the density of states, which in doped crystals missed measurements by more, nearly always falling short, and sometimes had the wrong sign.", "Doping only moves the Fermi level in the static crystal's bands, which is crude at 10²¹ per cm³. Phonon drag and polarons are left out, and whether the crystal can be so doped or so heated isn't calculated.", "The remaining notes are on the crystal's structure and ground state.", "A real form can lie above another if it is made at high pressure or temperature. DFT can also misrank two forms, as r²SCAN puts rutile above anatase, and hcp Co above bcc.", "The gap in r²SCAN is typically 20 to 30% too narrow, by our tests."], "caution": "Some of these results are doubtful; see the notes after them.", "structure": {"cell": {"a": 5.359, "c": 9.034}, "sites": [["Ba", "3a", 0, 0, 0], ["C", "3a", 0, 0, 0.4413], ["O", "9b", 0.1388, 0.8612, 0.4384]], "relaxed_in": "r²SCAN", "starting_structure": "a calculated one from the Materials Project"}, "values": {"net_doping_per_cm3": [1e+18, 1e+19, 1e+20, 1e+21], "seebeck_coefficient_microvolt_per_K": {"300 K": [-553, -356, -170, -46], "600 K": [-645, -447, -254, -98], "900 K": [-708, -510, -315, -147]}, "seebeck_coefficient_with_scattering_by_density_of_states_microvolt_per_K": {"300 K": [-495, -299, -120, -7], "600 K": [-584, -386, -194, -36], "900 K": [-638, -440, -244, -72]}, "seebeck_coefficient_by_axis_microvolt_per_K": {"a": {"300 K": [-555, -358, -173, -43], "600 K": [-645, -447, -254, -94], "900 K": [-705, -507, -312, -142]}, "c": {"300 K": [-548, -351, -164, -52], "600 K": [-644, -446, -254, -109], "900 K": [-714, -516, -322, -160]}}, "conductivity_over_relaxation_time_1e18_per_ohm_m_s": {"300 K": [0.025, 0.25, 2.4, 16], "600 K": [0.02, 0.2, 1.9, 14], "900 K": [0.016, 0.16, 1.6, 13]}, "conductivity_over_relaxation_time_by_axis_1e18_per_ohm_m_s": {"a": {"300 K": [0.026, 0.26, 2.5, 17], "600 K": [0.022, 0.22, 2.1, 15], "900 K": [0.018, 0.18, 1.7, 14]}, "c": {"300 K": [0.022, 0.22, 2.0, 13], "600 K": [0.017, 0.17, 1.6, 12], "900 K": [0.014, 0.14, 1.4, 12]}}, "fermi_level_above_the_conduction_band_bottom_eV": {"300 K": [-0.1, -0.04, 0.03, 0.18], "600 K": [-0.27, -0.15, -0.02, 0.16], "900 K": [-0.46, -0.28, -0.09, 0.13]}, "conductivity_mass_in_electron_masses": {"300 K": [1.1, 1.1, 1.2, 1.8], "600 K": [1.4, 1.4, 1.5, 2.0], "900 K": [1.7, 1.7, 1.8, 2.2]}, "seebeck_mass_in_electron_masses": {"300 K": [1.6, 1.6, 1.6, 1.5], "600 K": [1.6, 1.6, 1.6, 1.8], "900 K": [1.8, 1.8, 1.8, 2.0]}, "highest_power_factor_over_relaxation_time_1e10_W_per_m_K2_s": {"300 K": 6.9, "600 K": 16, "900 K": 28}, "doping_at_that_power_factor_per_cm3": {"300 K": 1e+20, "600 K": 4e+20, "900 K": 1e+21}, "seebeck_coefficient_at_that_power_factor_microvolt_per_K": {"300 K": -151, "600 K": -158, "900 K": -147}, "gap_of_these_bands_eV": 5.21}, "ground_state": {"method": "r²SCAN", "program": "dft", "energy_above_hull_meV_per_atom": 21, "magnetic_order": "none"}, "notes_on_the_results": {"notes": ["The bands have a gap of 5.21 eV, against a gap of 5.21 eV without spin–orbit coupling.", "Within 0.3 eV of their bottom, the conduction bands have minima at a point near k = (0, 0, 0.31) (2 valleys). Here k is in the reciprocal axes of the conventional cell. Valleys with a barrier of under 15 meV between them count as one.", "The highest power factor is sought among the dopings of 10¹⁷ to 10²¹ per cm³ that give the coefficient the carriers' own sign, and leave the Fermi level within 0.5 eV of the gap. At 900 K it is still rising at one of those limits.", "The remaining notes are on the crystal's structure and ground state.", "The crystal lies 21 meV per atom above another structure of this formula, a measured one (COD 9013804) in space group Pnma."]}, "run_times": {"this_property": ["r²SCAN+SOC single point with band energies (5 atoms, 175 k-points, bands at 58 k-points): 18 s on 4 vCPUs (AMD EPYC).", "r²SCAN+SOC single point with band energies (5 atoms, 175 k-points, bands at 99 k-points): 8 s on 16 vCPUs (AMD EPYC).", "BoltzTraP2, band interpolation and Boltzmann transport (5 atoms, 8 bands, 117 irreducible k-points): 8 s on 4 vCPUs (AMD EPYC).", "BoltzTraP2, band interpolation and search for valleys (5 atoms, 8 bands, 117 irreducible k-points): 4 s on 4 vCPUs (AMD EPYC).", "Together these used 4.1 vCPU-minutes."]}}